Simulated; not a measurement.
{"formula": "In5S5Br", "space_group": "Pmn2_1", "property": "Seebeck coefficient against doping and temperature", "of": {"carriers": "holes"}, "method": {"name": "Boltzmann equation at a constant relaxation time, on r²SCAN's bands with spin–orbit coupling", "program": "The DFT code and BoltzTraP2 26.3.1", "known_error": "In our only tests with gaps over 1 eV in r²SCAN, on three oxides and TiCoSb, whose gaps reach 2.2 eV, it fell short of all 14 measured coefficients, typically by a third. Our checks add no k-points between the lines that a note describes, so a value can occasionally be off by several times what they show, above all where many bands cross near an edge, as in a supercell."}, "notes": ["Each mass is that of one parabolic band with as many holes and the same conductivity or Seebeck coefficient.", "The values without an axis are for grains of all orientations side by side.", "While one sign of carrier conducts, the coefficient depends on how the relaxation time changes with energy, and not on its length. The second set of values has scattering in proportion to the density of states, which in doped crystals missed measurements by more, nearly always falling short, and sometimes had the wrong sign.", "The highest power factor is sought among the dopings of 10¹⁷ to 10²¹ per cm³ that give the coefficient the carriers' own sign, and leave the Fermi level within 0.5 eV of the gap.", "Doping only moves the Fermi level in the static crystal's bands, which is crude at 10²¹ per cm³. Phonon drag and polarons are left out, and whether the crystal can be so doped or so heated isn't calculated.", "The remaining notes are on the crystal's structure and ground state.", "The gap in r²SCAN is typically 20 to 30% too narrow, by our tests."], "values": {"net_doping_per_cm3": [1e+18, 1e+19, 1e+20, 1e+21], "seebeck_coefficient_microvolt_per_K": {"300 K": [511, 315, 133, 20], "600 K": [589, 391, 198, 42], "900 K": [629, 433, 237, 65]}, "seebeck_coefficient_with_scattering_by_density_of_states_microvolt_per_K": {"300 K": [461, 269, 105, -2], "600 K": [553, 356, 169, 6], "900 K": [595, 399, 205, 25]}, "seebeck_coefficient_by_axis_microvolt_per_K": {"a": {"300 K": [518, 322, 138, 27], "600 K": [598, 400, 207, 57], "900 K": [641, 446, 251, 84]}, "b": {"300 K": [475, 279, 96, 39], "600 K": [542, 344, 150, 77], "900 K": [588, 394, 202, 104]}, "c": {"300 K": [517, 320, 138, 10], "600 K": [592, 394, 199, 22], "900 K": [625, 428, 230, 36]}}, "conductivity_over_relaxation_time_1e18_per_ohm_m_s": {"300 K": [0.034, 0.34, 3.2, 22], "600 K": [0.031, 0.31, 3.0, 21], "900 K": [0.028, 0.28, 2.7, 20]}, "conductivity_over_relaxation_time_by_axis_1e18_per_ohm_m_s": {"a": {"300 K": [0.038, 0.38, 3.8, 33], "600 K": [0.037, 0.37, 3.7, 32], "900 K": [0.036, 0.36, 3.5, 31]}, "b": {"300 K": [0.016, 0.15, 1.2, 3.3], "600 K": [0.01, 0.099, 0.83, 3.6], "900 K": [0.0075, 0.073, 0.65, 3.9]}, "c": {"300 K": [0.047, 0.47, 4.6, 31], "600 K": [0.045, 0.45, 4.4, 28], "900 K": [0.041, 0.41, 3.9, 25]}}, "undoped_seebeck_coefficient_microvolt_per_K": {"600 K": -223, "900 K": -131}, "undoped_seebeck_coefficient_with_scattering_by_density_of_states_microvolt_per_K": {"600 K": -41, "900 K": 5}, "undoped_seebeck_coefficient_by_axis_microvolt_per_K": {"a": {"600 K": -427, "900 K": -269}, "b": {"600 K": -561, "900 K": -456}, "c": {"600 K": 210, "900 K": 212}}, "undoped_conductivity_over_relaxation_time_1e18_per_ohm_m_s": {"600 K": 1.4e-05, "900 K": 0.0019}, "undoped_conductivity_over_relaxation_time_by_axis_1e18_per_ohm_m_s": {"a": {"600 K": 2.1e-05, "900 K": 0.0029}, "b": {"600 K": 6.7e-06, "900 K": 0.00082}, "c": {"600 K": 1.5e-05, "900 K": 0.002}}, "undoped_carriers_of_each_sign_per_cm3": {"600 K": 200000000000000.0, "900 K": 3e+16}, "fermi_level_below_the_valence_band_top_eV": {"300 K": [-0.09, -0.02, 0.06, 0.32], "600 K": [-0.23, -0.11, 0.03, 0.31], "900 K": [-0.39, -0.21, -0.02, 0.29]}, "conductivity_mass_in_electron_masses": {"300 K": [0.83, 0.84, 0.88, 1.3], "600 K": [0.92, 0.92, 0.95, 1.3], "900 K": [1.0, 1.0, 1.0, 1.4]}, "seebeck_mass_in_electron_masses": {"300 K": [1.1, 1.1, 1.1, 0.66], "600 K": [1.1, 1.0, 1.0, 0.71], "900 K": [0.97, 0.96, 0.94, 0.74]}, "highest_power_factor_over_relaxation_time_1e10_W_per_m_K2_s": {"300 K": 5.7, "600 K": 12, "900 K": 17}, "doping_at_that_power_factor_per_cm3": {"300 K": 8e+19, "600 K": 2e+20, "900 K": 2e+20}, "seebeck_coefficient_at_that_power_factor_microvolt_per_K": {"300 K": 152, "600 K": 164, "900 K": 174}, "gap_of_these_bands_eV": 1.36}, "structure": {"cell": {"a": 3.954, "b": 9.14, "c": 15.134}, "sites": [["In", "2a", 0, 0.0232, 0], ["In", "2a", 0, 0.3165, 0.0474], ["In", "2a", 0, 0.3822, 0.646], ["In", "2a", 0, 0.6324, 0.8492], ["In", "2a", 0, 0.8969, 0.271], ["S", "2a", 0, 0.0638, 0.4078], ["S", "2a", 0, 0.27, 0.807], ["S", "2a", 0, 0.4434, 0.1973], ["S", "2a", 0, 0.5267, 0.4968], ["S", "2a", 0, 0.8037, 0.1067], ["Br", "2a", 0, 0.8998, 0.7054]], "relaxed_in": "r²SCAN", "starting_structure": "a measured one from the Crystallography Open Database"}, "ground_state": {"method": "r²SCAN", "program": "dft", "energy_above_hull_meV_per_atom": 6, "magnetic_order": "none"}, "notes_on_the_results": {"notes": ["The bands have a gap of 1.36 eV, against a gap of 1.37 eV without spin–orbit coupling.", "The sums count the calculated bands' states within 1.2 eV of the band edges, with BoltzTraP2's limit on the Fermi function's argument (fd._FD_XMAX) set to 60. For the second set, our script finds the mean squared velocity at each energy in bins of 0.005 meV, on up to eight randomly shifted k-meshes.", "BoltzTraP2 interpolated the bands from 590 k-points that symmetry leaves distinct, and misses further points near the edges by about 1 meV. The crystal's lattice planes lie up to 15.1 Å apart, so each k-point near a band edge was put on a line of 16 across the zone, at right angles to those planes. As a check, the sums were repeated with lines of half as many, and with a Fourier series that is smoother from one line to the next, each time with other random shifts. That changes the given tables of Seebeck coefficients and conductivities by 5% or less, with a coefficient's size taken as at least 86 μV/K and at most 500.", "The undoped values hang on the gap, and the coefficient above all on the assumption that electrons and holes have the same relaxation time. At 900 K the two sets disagree even in its sign, so the bands alone don't settle it. At 600 and 900 K they hold only for a perfect crystal, since a real one's defects can outnumber so few carriers. At 300 K so few carriers cross the gap that they aren't given."]}, "run_times": {"this_property": ["r²SCAN+SOC single point with band energies, 4 runs (22 atoms, 20 k-points): from 39 s (bands at 11 k-points) to 5.9 min (bands at 105 k-points) on 16 vCPUs, summing to 10 min.", "r²SCAN+SOC single point with band energies, 3 runs (22 atoms, 20 k-points): from 5.1 min (bands at 139 k-points) to 9.4 min (bands at 138 k-points) on 16 vCPUs (Intel Xeon), summing to 20 min.", "BoltzTraP2, band interpolation and Boltzmann transport, 3 runs (22 atoms, 24 bands): from 23 s to 27 s (both of those: 590 irreducible k-points) on 4 vCPUs (AMD EPYC), summing to 75 s.", "Together these used 8.1 vCPU-hours."]}}